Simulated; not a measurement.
{"formula": "CsPrSiO4", "space_group": "P2_1/m", "property": "electric field gradients and quadrupole couplings", "method": {"name": "r²SCAN", "program": "our DFT code", "known_error": "In our tests on 74 crystals, 83 quadrupole couplings of various elements lay typically 10% from the measured ones, and within 25% four times in five, though small ones can be far off."}, "notes": ["The gradients are for atoms at rest. Vzz is the tensor's principal value of largest size. A coupling is the size of eQVzz/h, for the isotope's tabulated quadrupole moment Q (Stone, IAEA, INDC(NDS)-0833, 2021). A site's number counts its element's sites in the structure's order.", "Any hyperfine field from the 4f moments of Pr is left out.", "The remaining notes are on the crystal's structure and ground state.", "Pr is calculated as trivalent, with its 4f electrons held in the core, so their moment and levels are left out. Its PAW file is pslibrary's, regenerated with an added f projector that was set by agreement with VASP.", "Pr's filled 4f level can really lie above the anions' bands, and narrow the gap greatly.", "The gap in r²SCAN is usually too narrow, unless a real 4f level lies inside it."], "structure": {"cell": {"a": 5.843, "b": 5.709, "c": 8.055, "beta": 107.15}, "sites": [["Cs", "2e", 0.2082, 0.25, 0.4323], ["Pr", "2e", 0.2689, 0.25, 0.952], ["Si", "2e", 0.7282, 0.25, 0.843], ["O", "2e", 0.898, 0.25, 0.7161], ["O", "2e", 0.9056, 0.25, 0.0436], ["O", "4f", 0.4528, 0.5248, 0.1779]], "relaxed_in": "r²SCAN", "starting_structure": "a calculated one from the Alexandria database"}, "values": {"sites": {"Cs": {"Vzz_1e21_V_per_m2": 7.75, "asymmetry": 0.13, "isotope": "133Cs", "quadrupole_coupling_size_MHz": 0.643, "highest_NQR_line_MHz": 0.137}, "Pr": {"Vzz_1e21_V_per_m2": null}, "Si": {"Vzz_1e21_V_per_m2": -1.86, "asymmetry": 0.26}, "O1": {"Vzz_1e21_V_per_m2": 3.76, "asymmetry": 0.27, "Vzz_axis": "towards a neighbouring Si", "isotope": "17O", "quadrupole_coupling_size_MHz": 2.33, "highest_NQR_line_MHz": 0.689}, "O2": {"Vzz_1e21_V_per_m2": 2.49, "asymmetry": 0.69, "Vzz_axis": "towards a neighbouring Si", "isotope": "17O", "quadrupole_coupling_size_MHz": 1.54, "highest_NQR_line_MHz": 0.43}, "O3": {"Vzz_1e21_V_per_m2": 3.04, "asymmetry": 0.05, "Vzz_axis": "at 17° to its shortest bond (to Si)", "isotope": "17O", "quadrupole_coupling_size_MHz": 1.88, "highest_NQR_line_MHz": 0.564}}}, "ground_state": {"method": "r²SCAN", "program": "our DFT code", "energy_above_hull_meV_per_atom": 15, "magnetic_order_without_4f_moments": "none"}, "notes_on_the_results": {"notes": ["In 10²¹ V/m², Vzz comes out as +11.7 (asymmetry 0.58) at Pr. That isn't given as a value, since the 4f electrons are frozen as a round shell, which leaves out their own gradient.", "By Löwdin's projections, O1's p orbital along the axis of Vzz holds 1.64 electrons, and the two across it 1.72 each on average; O2's p orbital along the axis of Vzz holds 1.65 electrons, and the two across it 1.72 each on average; O3's p orbital along the axis of Vzz holds 1.65 electrons, and the two across it 1.71 each on average. These counts move charge from anions to cations, so they compare only between sites with like neighbours, and to about 0.03 electron. In our tests an imbalance of under 0.2 electron followed the gradient poorly."]}, "run_times": {"this_property": ["Our DFT code, r²SCAN single point with electric field gradients (14 atoms, 160 k-points): 18 s on 4 vCPUs (Intel Xeon).", "Our DFT code, r²SCAN single point (14 atoms, 160 k-points): 56 s on 4 vCPUs (Intel Xeon).", "Together these used 4.9 vCPU-minutes."]}}